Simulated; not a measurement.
{"material": "amorphous Ge₂₉Te₆₁Se₁₀", "family": "infrared chalcogenide glasses", "design": {"base": "Te", "second": "Ge", "second_percent": 29, "third": "Se", "third_percent": 10, "fourth": null, "fourth_percent": 0}, "nominal_atomic_percent": {"Ge": 29.0, "Se": 10.0, "Te": 61.0}, "method": "One cell of this glass, which learned potentials quenched from the melt and DFT then relaxed. One cell's values scatter about the glass's. The melts were cooled under a load, which was chosen to bring six trial glasses near their measured densities. So fast a quench leaves more disorder than a real glass has, and the composition may really crystallise or unmix. VASP then calculated the cells in r²SCAN+rVV10 at one k-point, without spin. A cell counts as relaxed if no force is over 0.15 eV/Å. A learned potential proposes how the ions follow a strain or a field, and directions in which it slides are pinned. That can leave one cell's modulus a fifth too high. The moduli are Voigt's averages, an upper bound. Neighbours are counted within 0.4 Å of the sum of their covalent radii but not across four-membered rings, and their means are over the atoms. The mean bond length averages each kind of bond's median. The formation energy is from the elements' crystals and molecules, whose runs had their own cutoff and k-meshes, with no correction. The electrons' responses are plain r²SCAN's. The spectrum is of independent electrons on a finer mesh, with the empty bands raised by HSE06's shift. Tauc's line is fitted where α is 100,000 to 400,000 per cm. The index is at 1550 nm, from that spectrum alone. The index leaves out the defects' absorption, below the Tauc gap or under 0.25 eV in r²SCAN. A nearly gapless cell's index can be a fifth from the others'.", "check_against_measurements": {"summary": "Against measurements on chalcogenide films and glasses, this method's mean error, and its root-mean-square error in a change, were: density 3% low and 4% (32 cases, and 1 with no value); Young's modulus 14% low and 20% (32 cases); index 7% high and 11% (18 cases); dielectric constant κ 4% high and 24% (8 cases, and 2 with no value); Tauc gap 22% low and 29% (27 cases). Over amorphous materials of all sorts, they were 1% high and 2% for 50 bond lengths, and 1% high and 13% for 53 coordination numbers. Between like materials the Tauc gap did no better than predicting no change. There were too few cases to judge dielectric constant κ. No formation energy or thermal conductivity was compared.", "properties": {"density": {"bar": "met", "least_change_taken_as_resolved": "10%"}, "Young's modulus": {"bar": "missed, with an error in a change of 20%, against a bar of 13% and 44% for predicting no change", "least_change_taken_as_resolved": "22%"}, "refractive index": {"bar": "missed, with an error in a change of 11%, against a bar of 3.5% and 22% for predicting no change", "least_change_taken_as_resolved": "13%"}, "mean bond length": {"bar": "missed, with an error in a change of 2.7% among films, against a bar of 2% and 22% for predicting no change", "least_change_taken_as_resolved": "4%"}, "mean coordination number": {"bar": "missed, with an error in a change of 13% (15% among films), against a bar of 10% and 69% for predicting no change", "least_change_taken_as_resolved": "17%"}}, "failed": {"Tauc gap, between like materials": "an error in a change of 29%, against a bar of 9% and 24% for predicting no change"}}, "atoms_in_the_cell": {"Ge": 29, "Se": 10, "Te": 61}, "density_g_per_cm3": 5.147, "youngs_modulus_gpa": 15.453, "mean_coordination": 2.58, "mean_bond_length_angstrom": 2.613, "formation_energy_ev_per_atom": 0.018, "static_dielectric_constant": 17.859, "refractive_index": 3.778, "tauc_gap_ev": 0.719, "bulk_modulus_gpa": 14.004, "shear_modulus_gpa": 5.871, "electronic_dielectric_constant": 11.773, "hse06_gap_between_levels_at_gamma_ev": 0.919, "failures": [], "structure_from_the_learned_potential": {"cubic_cell_side_angstrom": 15.001, "positions_angstrom": {"Ge": [[2.645, 11.874, 4.7], [7.588, 7.258, 5.47], [9.8, 3.631, 1.351], [14.995, 5.745, 5.632], [5.852, 0.412, 6.703], [4.611, 10.603, 14.215], [1.461, 8.835, 13.705], [0.838, 6.341, 10.433], [8.115, 8.099, 14.571], [12.265, 11.138, 6.683], [4.479, 3.631, 7.402], [2.043, 9.527, 10.204], [4.565, 6.547, 5.23], [13.027, 7.864, 13.284], [7.239, 2.306, 9.582], [1.394, 4.729, 3.774], [5.556, 13.462, 3.523], [13.455, 3.581, 1.464], [8.345, 9.29, 8.622], [8.332, 11.102, 12.055], [12.81, 12.5, 14.965], [12.808, 0.131, 8.458], [14.127, 14.529, 12.048], [9.754, 12.722, 0.668], [10.973, 14.297, 5.499], [0.081, 3.264, 8.673], [10.868, 5.751, 0.516], [1.73, 8.273, 3.8], [3.355, 1.612, 10.221]], "Se": [[3.656, 8.332, 14.431], [1.522, 10.69, 12.228], [2.841, 7.962, 5.915], [6.027, 7.529, 3.655], [4.879, 12.183, 5.441], [9.591, 7.566, 1.369], [10.219, 12.113, 6.025], [0.325, 6.825, 13.007], [10.8, 0.786, 7.354], [3.095, 7.43, 10.547]], "Te": [[3.373, 0.919, 7.618], [11.395, 5.586, 12.983], [13.162, 12.519, 8.811], [9.919, 7.213, 8.739], [5.404, 5.34, 0.933], [5.092, 3.586, 10.434], [6.913, 14.818, 10.307], [2.013, 6.452, 1.967], [14.795, 8.619, 9.108], [12.843, 4.623, 8.857], [5.746, 10.806, 11.63], [13.79, 11.486, 4.534], [7.181, 2.305, 13.236], [7.065, 5.833, 13.757], [12.702, 9.025, 10.866], [7.259, 13.513, 7.901], [13.444, 2.97, 13.886], [5.998, 6.262, 7.395], [12.727, 12.375, 12.408], [3.733, 13.446, 1.597], [3.884, 4.078, 4.5], [3.574, 1.696, 0.474], [7.835, 4.158, 3.011], [12.705, 4.583, 6.107], [3.292, 11.265, 8.669], [3.459, 4.24, 14.312], [5.45, 0.969, 4.154], [9.348, 11.486, 9.649], [8.485, 13.313, 13.445], [7.216, 2.642, 6.984], [14.685, 9.421, 0.576], [9.252, 3.461, 10.726], [11.553, 2.642, 2.982], [1.89, 14.129, 3.585], [11.219, 10.577, 0.728], [6.066, 8.613, 9.748], [6.763, 9.984, 0.737], [9.566, 1.683, 14.547], [8.134, 12.664, 2.903], [7.872, 5.893, 10.471], [0.01, 0.618, 14.271], [1.083, 13.712, 10.432], [13.144, 6.138, 1.731], [3.284, 14.546, 11.813], [1.215, 2.962, 11.0], [9.487, 5.583, 4.792], [11.771, 8.593, 6.852], [7.921, 9.74, 6.094], [14.321, 8.183, 4.793], [13.47, 14.27, 4.623], [9.503, 8.842, 12.471], [6.289, 1.413, 0.752], [14.834, 1.162, 7.142], [0.188, 12.088, 0.99], [12.51, 1.216, 10.828], [1.168, 11.453, 6.783], [1.614, 5.153, 7.652], [11.619, 14.536, 1.046], [9.034, 0.108, 3.918], [0.511, 2.553, 2.676], [2.853, 10.268, 2.654]]}}, "structure_relaxed_by_dft": {"cubic_cell_side_angstrom": 15.104, "positions_angstrom": {"Ge": [[2.55, 12.045, 4.943], [7.59, 7.545, 5.641], [9.862, 3.946, 1.573], [15.048, 5.638, 5.52], [5.85, 0.577, 6.851], [4.528, 10.422, 14.403], [1.602, 8.701, 13.64], [0.638, 6.158, 10.441], [8.228, 8.143, 14.851], [12.071, 11.239, 6.576], [4.447, 3.816, 7.549], [1.92, 9.268, 10.13], [4.606, 6.619, 5.365], [13.196, 7.998, 13.486], [7.292, 2.56, 9.773], [1.493, 4.797, 3.713], [5.753, 13.406, 3.906], [13.704, 3.731, 1.244], [8.147, 9.546, 8.828], [8.483, 11.222, 12.254], [13.266, 12.532, 14.734], [12.737, 0.079, 8.366], [14.208, 14.689, 11.894], [10.227, 12.772, 0.625], [10.894, 14.385, 5.388], [15.084, 3.138, 8.595], [11.017, 5.988, 0.734], [1.748, 8.399, 4.017], [3.451, 1.676, 10.339]], "Se": [[3.826, 8.073, 14.189], [1.646, 10.536, 12.13], [2.82, 7.921, 6.116], [6.038, 7.644, 3.798], [4.616, 12.59, 5.947], [9.792, 7.869, 1.542], [10.04, 12.243, 5.909], [0.301, 6.781, 13.038], [10.781, 0.824, 7.21], [2.941, 7.135, 10.388]], "Te": [[3.383, 1.116, 7.71], [11.562, 5.727, 13.289], [12.99, 12.573, 8.7], [9.574, 7.36, 8.873], [5.77, 5.001, 1.181], [5.091, 3.771, 10.634], [7.045, 0.06, 10.494], [2.178, 6.67, 2.08], [14.673, 8.455, 9.147], [12.842, 4.53, 8.64], [5.849, 11.083, 11.885], [13.651, 11.569, 4.458], [7.169, 2.144, 13.467], [7.427, 5.715, 14.195], [12.645, 8.909, 10.946], [7.2, 13.815, 8.071], [13.576, 3.137, 13.776], [6.058, 6.43, 7.532], [12.968, 12.421, 12.187], [3.812, 13.49, 1.992], [3.955, 4.141, 4.606], [3.666, 1.566, 0.788], [8.193, 4.285, 3.573], [12.816, 4.31, 5.88], [3.171, 11.003, 8.628], [3.656, 4.06, 14.72], [5.495, 0.925, 4.338], [9.391, 11.601, 9.824], [8.958, 13.429, 13.469], [7.168, 2.838, 7.157], [0.179, 9.574, 0.56], [9.309, 3.762, 10.901], [11.846, 2.63, 2.696], [1.777, 14.218, 3.713], [11.753, 10.634, 0.531], [5.956, 8.867, 10.194], [6.751, 9.986, 0.778], [9.476, 1.967, 15.019], [8.355, 12.874, 2.522], [7.825, 6.103, 10.852], [0.09, 0.734, 14.039], [1.101, 13.899, 10.324], [13.409, 6.262, 1.786], [3.267, 14.596, 11.812], [1.19, 2.955, 10.935], [9.691, 6.004, 5.183], [11.514, 8.763, 6.856], [7.423, 10.026, 6.377], [14.439, 8.144, 5.027], [13.457, 14.295, 4.682], [9.55, 8.914, 12.692], [5.726, 0.101, 14.588], [14.842, 1.002, 7.078], [0.662, 12.265, 0.327], [12.431, 1.168, 10.72], [0.978, 11.445, 6.907], [1.474, 5.074, 7.603], [12.083, 14.621, 0.613], [9.258, 0.146, 3.56], [0.624, 2.642, 2.519], [2.968, 10.407, 2.941]]}}, "run_times": ["melt and quench on a learned NEP in LAMMPS, and an anneal on PET-MAD-S 1.6, 6 runs (100 atoms): 1,064 to 1,222 s each on 4 vCPUs (AMD EPYC).", "r²SCAN+rVV10 relaxation in VASP, 6 runs (100 atoms): 742 to 3,798 s each on 16 vCPUs (AMD EPYC, Intel Xeon).", "r²SCAN response to a field in VASP, 2 runs (100 atoms): 2,507 to 3,152 s each on 16 vCPUs (AMD EPYC, Intel Xeon).", "r²SCAN+rVV10 force constants in VASP, 2 runs (100 atoms): 633 to 1,045 s each on 16 vCPUs (Intel Xeon).", "r²SCAN+rVV10 elastic constants in VASP, 6 runs (100 atoms): 804 to 1,500 s each on 16 vCPUs (AMD EPYC, Intel Xeon).", "HSE06 levels in VASP, 4 runs (100 atoms): 261 to 283 s each on 16 vCPUs (AMD EPYC, Intel Xeon).", "r²SCAN optical spectrum in VASP, 4 runs (100 atoms): 450 to 859 s each on 16 vCPUs (AMD EPYC, Intel Xeon).", "r²SCAN response to a field in VASP, with no result, 2 runs: 112 to 7,252 s each on 16 vCPUs (AMD EPYC, Intel Xeon)."]}